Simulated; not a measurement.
{"formula": "Sr2HoNbO6", "space_group": "P2_1/c", "property": "effective masses", "method": {"name": "r²SCAN without spin–orbit coupling or phonons, as the bare bands' conductivity masses, averaged over each edge's carriers at 300 K", "program": "Our DFT code and BoltzTraP2 26.3.1"}, "notes": ["A carrier's mass is the harmonic mean over directions.", "The distance to the next band is the least at one k-point, among the states within 0.1 eV of the edge.", "Real 4f levels, which are left out, can lie within the gap, and then take the place of a band edge.", "Coordinates of k are in the reciprocal axes of the conventional cell.", "The remaining notes are on the crystal's structure and ground state.", "Ho is calculated as trivalent, with its 4f electrons held in the core, so their moment and levels are left out. Its PAW file is pslibrary's, regenerated with an added f projector that was set by agreement with VASP.", "The gap in r²SCAN is usually too narrow, but the 4f levels that are left out, above all Pr's and Tb's, can really lie inside a wide gap, and make the real one narrower still."], "caution": "Some of these results are doubtful; see the notes after them.", "structure": {"cell": {"a": 5.797, "b": 5.87, "c": 10.049, "beta": 125.04}, "sites": [["Sr", "4e", 0.2579, 0.0362, 0.7497], ["Ho", "2a", 0, 0, 0], ["Nb", "2d", 0.5, 0, 0.5], ["O", "4e", 0.1848, 0.0229, 0.2646], ["O", "4e", 0.2668, 0.6984, 0.0406], ["O", "4e", 0.3479, 0.2253, 0.0439]], "relaxed_in": "r²SCAN", "starting_structure": "a calculated one from the Open Quantum Materials Database"}, "values": {"electron_mass_mₑ": 1.0, "electron_masses_by_direction_mₑ": {"along b": 0.92, "at 2° from a": 1.0, "at 2° from the normal to the ab plane": 1.2}, "electron_density_of_states_mass_mₑ": 1.0, "effective_density_of_conduction_states_at_300_K_per_cm3": 2.5e+19, "conduction_bottom_at": "Γ", "distance_to_the_next_conduction_band_eV": 0.05, "hole_mass_mₑ": 6.0, "hole_masses_by_direction_mₑ": {"at 4° from a": 4.9, "at 4° from the normal to the ab plane": 5.9, "along b": 7.7}, "hole_density_of_states_mass_mₑ": 14, "effective_density_of_valence_states_at_300_K_per_cm3": 1.3e+21, "valence_top_at": "near k = (0.17, 0, −0.03)", "distance_to_the_next_valence_band_eV": 0.0}, "ground_state": {"method": "r²SCAN", "program": "our DFT code", "energy_above_hull_meV_per_atom": 0, "magnetic_order_without_4f_moments": "none"}, "notes_on_the_results": {"notes": ["The valence band comes within 0.02 eV of its top at a point near k = (0.17, 0, −0.31) too."], "on_the_method": {"known_error": "We have no test on bands as narrow as its holes', whose masses depend strongly on the functional, and whose real carriers often hop as small polarons."}}, "run_times": {"this_property": ["Our DFT code, r²SCAN single point with band energies, 5 runs (20 atoms, 36 k-points): from 11 s (bands at 63 k-points) to 38 s (bands at 320 k-points) on 16 vCPUs (AMD EPYC), summing to 1.8 min.", "Our DFT code, r²SCAN single point with band energies, 2 runs (20 atoms, 36 k-points): 13 s (bands at 1 k-point) and 16 s (bands at 8 k-points) on 4 vCPUs (AMD EPYC).", "BoltzTraP2, band interpolation and Boltzmann transport (20 atoms, 14 bands, 580 irreducible k-points): 28 s on 4 vCPUs (AMD EPYC).", "Together these used 33 vCPU-minutes."]}}